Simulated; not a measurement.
{"step": "HfH(cyclo[CCHCHCHCH])(Cp)* → Hf(cyclo[CCHCHCHCH])(Cp)* + H*", "abbreviations": {"Cp": "cyclopentadienyl, C5H5"}, "face": "HfN(100)", "about": "Part of a network of reactions for the thermal atomic layer deposition of HfN on itself. The slab was cut from the crystal at rev-vdW-DF2's lattice (a = 4.529 Å), and is 6.9 Å thick, with its lowest 50% of atoms held and Hf and N outermost. In rev-vdW-DF2 it had the lowest surface energy of 6 endings with the film's own formula, of 6 low-index faces that aren't polar, each in its smallest cell. In rev-vdW-DF2's tests of this slab with Cl, CO and an adatom, a finer k-mesh than the energies' moved an energy of adsorption by up to 0.02 eV (1.1%), a wider cell (where the site was the same) by 0.01 eV (0.6%), and more held layers by 0.07 eV (3.0%), where the percentages are of those energies' mean size. Its low work function can bring the program's warning of density in the vacuum, but 7.5 Å more vacuum moved the energies of NH₃, NH₂ and Br by at most 0.001 eV (0.1% of their binding). Vibrations are taken on a rigid slab, so by the reduced mass the stretch of a bond to one of its N, other than H's, can be a quarter or more too low.", "method": "Plane-wave PAW DFT in our DFT code. rev-vdW-DF2 made the structures and vibrations, from starts that learned potentials proposed, and r²SCAN+rVV10, optB88-vdW and RPBE are single points on those structures. optB88-vdW is close kin to rev-vdW-DF2, so their agreement shows little, and RPBE has no dispersion, so it binds large fragments too weakly. A star marks what is adsorbed. Each fragment is alone in its cell on a clean face, where a film that grows is crowded and rough. Energies are electronic, with no zero-point energy unless they say so. The slab is Hf60N60, with its lowest 60 atoms held, in a cell of 1.54 nm² by 25 Å, with a dipole correction. Its k-mesh is 2×2 shifted for structures and 3×3 shifted for energies, which are extrapolated from a Gaussian smearing of 0.2 eV. Each energy had a search for lower electronic states. rev-vdW-DF2's also tested for a magnet, and the other methods have spin only where it found one. Wavenumbers are with the slab held still, so by the reduced mass the stretch of a bond to one of its atoms is too low, by up to about half where that atom is much the lighter. Reactants and products are each at their lowest found, and apart, from runs that aren't among those timed here. Atoms count as bonded within 1.22 times the sum of their covalent radii plus 0.1 Å, and hollows of different stacking aren't told apart.", "search": "The learned potential PET-MAD began 18 scans and 40 guesses with the bonds half made, and refined the lowest, which it also tried at 24 other places. Another learned potential climbed from 32 copies of the lowest tops. DFT tried 2 of the lowest paths, and a lower one may exist. Moves between sites and conformers are taken to be faster than the step. One calculator jumped between all these structures, which is the likely cause of any warning on its trajectory's energy.", "known_errors": ["Against 15 barriers of small molecules on Ru, Rh, Ir and NiAl, derived from measurements (three are those of functionals that match molecular beams, one of them RPBE), the mean absolute error was 0.41 eV (46% of the mean size) in rev-vdW-DF2, 0.50 (55%) in r²SCAN+rVV10, 0.35 (39%) in optB88-vdW and 0.16 (18%) in RPBE. On average rev-vdW-DF2 put the 7 from the gas 0.56 eV (77%) too low, the 5 splittings on the surface 0.29 eV (31%) too low and the 3 recombinations 0.28 eV (22%) too high. In rev-vdW-DF2, 29 differences between them of over 0.2 eV (0.87 on average) were 58% off, and 86% had the right sign. So rev-vdW-DF2 missed our pass mark (0.2 eV and 25%, with differences under 50% off and 85% right in sign). RPBE met it. Trends between faces are barely tested. No measured case had a halogen, a precursor or a large ligand, or was on Mo or a silicide.", "In all 26 whole reactions that were checked against tabulated enthalpies (of metal halides, carbonyls and RuO₄), all four methods put the way from the gaseous precursor to the film too far uphill, by a mean 1.6 to 1.9 eV a molecule (47% to 57% of the mean size). Their spread doesn't show this error, and how it's shared among the steps is unknown.", "A random 162 steps were searched again on PET-MAD alone, about three times as hard and from another seed. In rev-vdW-DF2 its top was over 0.1 eV lower (about 14% of a typical barrier) in 24, and that much higher in 11. Only 10 of the lower ones were converged saddles that lead to the products, and those were at most 0.5 eV lower.", "As a test of the program alone, VASP made r²SCAN+rVV10 single points on the same structures for 1099 steps of smaller fragments without spin. Its barriers differed from our DFT code's by a mean 0.004 eV (0.6% of their mean size), and by at most 0.03."], "outcome": "The top is a saddle that was converged on DFT's forces, with a negative curvature along its mode. DFT relaxations from its two sides gave the structures before and after it. Those could stop at 0.05 eV/Å, so either may be a shelf and no true minimum.", "top_above_the_reactants_eV": {"rev-vdW-DF2": 1.23, "r²SCAN+rVV10": 1.23, "optB88-vdW": 1.19, "RPBE": 1.2, "range": "0.04 eV, 3% of their mean size (0.04 eV without RPBE)"}, "reaction_energy_eV": {"rev-vdW-DF2": 0.78, "r²SCAN+rVV10": 0.66, "optB88-vdW": 0.65, "RPBE": 0.71, "range": "0.13 eV, 19% of their mean size (0.13 eV without RPBE)", "signs": "agree"}, "rates": {"about": "By transition-state theory, at kT/h over the highest in free energy of the top and the two sides, with no tunnelling, diffusion or count of equivalent paths. Where two fragments meet, a constant is per site, and is to be multiplied by both coverages. The adsorbate's atoms vibrate harmonically on a rigid slab, with imaginary modes and those under 50 cm⁻¹ raised to that, which understates the entropy of what is loosely bound.", "°C": [200, 300, 400], "forward": {"rev-vdW-DF2_zero_point_change_to_the_top_eV": -0.09, "rev-vdW-DF2_prefactor_over_the_top_at_300_°C_per_s": "1.5e+13", "log10_rate_constant_per_s": {"rev-vdW-DF2": [1.0, 3.2, 4.7], "r²SCAN+rVV10": [1.0, 3.2, 4.7], "optB88-vdW": [1.3, 3.5, 5.0], "RPBE": [1.3, 3.4, 4.9], "range": [0.3, 0.3, 0.3], "range_without_RPBE": [0.3, 0.3, 0.3]}}, "backward": {"rev-vdW-DF2_zero_point_change_to_the_top_eV": 0.04, "rev-vdW-DF2_prefactor_over_the_top_at_300_°C_per_s": "1.8e+12", "log10_rate_constant_per_s": {"rev-vdW-DF2": [7.1, 8.0, 8.6], "r²SCAN+rVV10": [5.8, 6.9, 7.7], "optB88-vdW": [6.1, 7.1, 7.9], "RPBE": [6.6, 7.6, 8.3], "range": [1.3, 1.1, 0.9], "range_without_RPBE": [1.3, 1.1, 0.9]}}}, "in_rev-vdW-DF2": {"apart": {"HfH(cyclo[CCHCHCHCH])(Cp)*": "Hf to 4 Hf and 1 N; C to 1 Hf (×2); H to 1 Hf (×2)", "Hf(cyclo[CCHCHCHCH])(Cp)*": "Hf to 4 Hf and 1 N; C to 1 Hf (×2)", "H*": "H to 1 Hf"}, "along_the_path": {"before": {"eV_against_the_top_on_the_structures_mesh": -1.21, "parting_Hf1–H21_Å": 1.94, "bonded": "Hf to 4 Hf and 1 N; C to 1 Hf (×2); H to 1 Hf (×2)"}, "top": {"eV_against_the_top_on_the_structures_mesh": 0.0, "parting_Hf1–H21_Å": 3.48, "bonded": "Hf to 4 Hf and 1 N; C to 1 Hf (×2); H to 1 Hf (×2)"}, "after": {"eV_against_the_top_on_the_structures_mesh": -0.41, "parting_Hf1–H21_Å": 5.14, "bonded": "Hf to 4 Hf and 1 N; C to 1 Hf (×2); H to 1 Hf (×2)"}}, "at_the_top": {"bonds_to_the_slab_Å": {"Hf1–N(s)": [2.26], "Hf1–Hf(s)": [3.24, 3.3, 3.37, 3.39], "C10–Hf(s)": [2.57], "H11–Hf(s)": [2.26], "C12–Hf(s)": [2.23], "H21–Hf(s)": [1.99]}, "own_bonds_Å": {"Hf1–C2": 2.53, "Hf1–C4": 2.55, "C2–C4": 1.41, "Hf1–C6": 2.55, "C4–C6": 1.43, "Hf1–C8": 2.56, "C6–C8": 1.41, "Hf1–C10": 2.54, "C2–C10": 1.44, "C8–C10": 1.44, "Hf1–C12": 2.33, "Hf1–C13": 2.45, "C12–C13": 1.45, "Hf1–C15": 2.63, "C13–C15": 1.42, "Hf1–C17": 2.63, "C15–C17": 1.42, "Hf1–C19": 2.44, "C12–C19": 1.45, "C17–C19": 1.42}, "bader_charge_e": -0.94, "bader_charges_e": {"Hf1": 1.51, "C2": -0.16, "C4": -0.13, "C6": -0.13, "C8": -0.15, "C10": -0.35, "C12": -0.61, "C13": -0.2, "C15": -0.14, "C17": -0.13, "C19": -0.2}, "work_function_eV": {"clean": 2.87, "with_it": 3.09}, "d_band_centre_of_the_bonded_atoms_when_clean_eV": 1.44, "largest_move_of_a_slab_atom_Å": 0.24, "wavenumbers_cm-1": "373i 50 61 65 87 110 111 137 158 187 220 231 257 288 313 341 583 587 595 646 721 751 754 756 778 797 812 821 830 839 847 870 879 889 974 991 1011 1022 1040 1044 1055 1108 1117 1141 1224 1243 1263 1321 1332 1362 1394 1397 1404 1429 2932 3104 3113 3122 3129 3135 3142 3152 3163", "structure_Å": "Hf1 0.00 0.00 2.38; C2 1.32 -1.97 3.26; H3 1.03 -3.00 3.05; C4 0.98 -1.21 4.40; H5 0.30 -1.53 5.19; C6 1.65 0.05 4.33; H7 1.57 0.85 5.04; C8 2.44 0.06 3.16; H9 3.10 0.86 2.84; C10 2.25 -1.19 2.49; H11 3.03 -1.65 1.87; C12 -2.05 1.11 2.24; C13 -2.38 -0.11 2.94; H14 -2.99 -0.92 2.55; C15 -1.85 -0.06 4.26; H16 -1.94 -0.83 5.02; C17 -1.19 1.18 4.41; H18 -0.68 1.52 5.31; C19 -1.30 1.90 3.19; H20 -0.86 2.87 3.00; H21 0.97 3.27 1.70; Hf(s) -1.10 -1.89 -0.01; Hf(s) 2.05 -1.06 -0.08; Hf(s) -1.92 1.30 0.03; Hf(s) 1.25 2.15 0.08; N(s) 0.09 0.12 0.13"}}, "notes": ["Whatever has over nine atoms other than H is in a wider cell than the rest. Each energy is taken against its own cell's clean slab."], "run_times": ["a search for a fragment's poses with the learned potential PET-MAD (141 atoms): 1,310 s on 16 vCPUs (AMD EPYC).", "a search for a step's saddles with the learned potential PET-MAD (141 atoms): 1,383 s on 16 vCPUs (Intel Xeon).", "rev-vdW-DF2 search for a saddle and its ends in our DFT code, with the learned potential PET-MAD choosing the steps (141 atoms): 4,964 s on 16 vCPUs (AMD EPYC).", "rev-vdW-DF2 relaxation of a slab in our DFT code (120 atoms): 125 s on 16 vCPUs (AMD EPYC).", "a run of our DFT code that needed more memory, 5 runs (120 to 141 atoms): 1,107 to 4,555 s each on 16 vCPUs (AMD EPYC, Intel Xeon).", "rev-vdW-DF2 single point on a slab in our DFT code, with a search for lower electronic states, 2 runs (120 to 141 atoms): 868 to 928 s each on 32 vCPUs (AMD EPYC).", "r²SCAN+rVV10 single point on a slab in our DFT code, with a search for lower electronic states, 2 runs (120 to 141 atoms): 709 to 899 s each on 16 vCPUs (AMD EPYC, Intel Xeon).", "optB88-vdW single point on a slab in our DFT code, with a search for lower electronic states, 2 runs (120 to 141 atoms): 175 to 219 s each on 16 vCPUs (AMD EPYC, Intel Xeon).", "RPBE single point on a slab in our DFT code, with a search for lower electronic states, 2 runs (120 to 141 atoms): 162 to 205 s each on 16 vCPUs (AMD EPYC).", "rev-vdW-DF2 single point on a slab in our DFT code, with a search for lower electronic states (120 atoms): 70 s on 16 vCPUs (AMD EPYC).", "searches for saddles and their ends with a learned potential, and not DFT (141 atoms): 20 s on one shared H100.", "rev-vdW-DF2 force constants of an adsorbate by finite differences in our DFT code, 4 runs (141 atoms): 1,642 to 3,129 s each on 32 vCPUs (Intel Xeon)."]}